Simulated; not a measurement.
{"film": "amorphous ZrSiO₄", "guest": "Ni", "charge": "0", "method": "Plane-wave PAW DFT in our DFT code, at Γ, in fixed periodic cells with one added atom of the guest. Many starts were proposed by a learned potential, and r²SCAN found every structure here, with a cutoff of 330 eV, coarse grids and a held total spin. Energies are single points at those structures, with a free spin and the program's search for lower electronic states, in r²SCAN, r²SCAN+rVV10 and PBEsol at 570 eV, and in HSE06 and DD-PBE0 at 510 eV. (The cutoffs are smooth, and the program's warnings quote their upper ends, 10% higher.) Another method may prefer another site, spin or path than r²SCAN's. DD-PBE0 is PBE0 with 1/ε∞ of exact exchange, here 0.3. A full shell with a wide gap was tested for a magnetic state only in r²SCAN. There is no spin–orbit coupling, and no thermal or zero-point term. A cell's highest filled and lowest empty Kohn–Sham levels are given where they lie at the guest, shifted for its images, which can put them outside the gap.", "cells": "The film is modelled by 6 periodic cells, with no surface, which were chosen from 8 for a low energy, a wide gap and few dangling bonds. First the learned potential PET-MAD-S 1.6 quenched them from the melt at a median rate of about 70 K/ps, with springs to keep hot anions from pairing. r²SCAN, in an earlier build of our DFT code, then aged each by keeping whichever of over 100 local disturbances lowered it, and r²SCAN+rVV10 relaxed it to zero stress. This record uses 2 of them.", "check_against_measurements": "This film and charge haven't been checked. In the method's main check, which it missed, singly charged ions' barriers in SiO₂ and As₂Se₃ were about a quarter too low. Six looser comparisons were from 56% too low to 31% too high, and four disputed or doubtful measurements were missed by factors of 2 to 9.", "known_errors": "Cells' barriers scatter by a median 21% of their mean. A missed chain leaves a barrier too high, and a missed site too low. Searched twice as hard from another seed, 11 barriers under 2.8 eV moved by a mean of 7% (37% at worst). Higher ones are usually too high: 11 moved by a mean of 12% (39% at worst), mostly downwards. The RPA, at r²SCAN's structures, differed from 113 full shells' barriers by a mean of 4%, and VASP's r²SCAN from 14 barriers by 1%. In cells four times as large, 9 barriers at charge +1 moved by a mean of 1.4%, and 3 other saddles weren't found again. Real films have rarer and deeper traps, and other defects, than a few small cells do.", "film_alone": {"atoms_in_a_cell": {"O": 72, "Si": 18, "Zr": 18}, "density_g_per_cm3": 3.84, "r²SCAN_permittivity_at_Γ_as_a_median_of_three_cells": {"static": 10.43, "optical": 3.29}, "gap_at_Γ_eV": {"r²SCAN": 4.34, "r²SCAN+rVV10": 4.32, "PBEsol": 3.81, "HSE06": 5.51, "DD-PBE0": 6.78}}, "definitions": "A cell's barrier is the highest top on the lowest chain of hops found that takes the guest from its lowest site to a site at least 10 Å away, and counts from the lowest site. The search, in r²SCAN, pulled the guest from the low sites in many directions, ran elastic bands between some of them, converged the saddles that mattered, and relaxed to both sides of each. The other methods were run only at the first site and r²SCAN's one or two highest tops, so they can miss their own highest. It's that atom's own barrier, with no field and no other defect. The charge is the whole cell's, and the barrier has no correction for its images. The film's strain energy is that of its atoms as they stand, with the guest taken away, over the untouched film. Its lasting change compares the last site with the first, each emptied and relaxed. Two of the film's atoms count as bonded up to 0.33 Å over their covalent radii's sum, unless both are Si, Ge, B or P and they share two or more N, O or C neighbours. A bond is listed as broken or made only if their distance also changes by over 0.5 Å, and a metal's contacts with metals, Si or Ge aren't listed.", "this_charge's_mean_energy_over_the_stablest_at_mid-gap_eV": {"r²SCAN": 1.35, "HSE06": 2.33}, "mean_barrier_eV": {"r²SCAN": 1.86, "r²SCAN+rVV10": 1.86, "PBEsol": 1.79, "HSE06": 1.88, "DD-PBE0": 1.89}, "methods_spread_percent_of_r²SCAN's": 5, "methods_agree_on_the_cells'_order": true, "rates": {"about": "log₁₀ of the rate a second of such a move, from each method's mean barrier, with an assumed prefactor of 10¹³ a second, no field, and the film and the charge unchanged. An error of 0.2 eV is 1.5 powers of ten at 400 °C.", "100 °C": {"r²SCAN": -12.1, "r²SCAN+rVV10": -12.1, "PBEsol": -11.2, "HSE06": -12.4, "DD-PBE0": -12.5, "r²SCAN's_slowest_and_fastest_cells": [-13.9, -10.4]}, "400 °C": {"r²SCAN": -0.9, "r²SCAN+rVV10": -0.9, "PBEsol": -0.4, "HSE06": -1.1, "DD-PBE0": -1.2, "r²SCAN's_slowest_and_fastest_cells": [-1.9, 0.0]}}, "by_cell": {"cell 1": {"search": "251 pulls and 11 bands met 149 sites and 22 converged saddles, in 8,314 force calls, of which the last 3,929 gained little or nothing.", "barrier_eV": {"r²SCAN": 2.0, "r²SCAN+rVV10": 1.99, "PBEsol": 1.9, "HSE06": 2.09, "DD-PBE0": 2.17}, "r²SCAN": {"lowest_site": {"film's_bonds_changed": "none", "neighbours_Å": "O 1.81, O 1.82", "guest's_Bader_charge_e": 0.3, "cell's_moment_μB": 0, "highest_filled_level": {"over_the_film's_valence_edge_eV": 2.93, "share_on_the_guest": 0.83}, "film's_strain_energy_eV": 0.65, "atoms_within_3.6_Å_of_the_guest_xyz": "O -0.06 -1.53 -0.96; O 0.10 1.38 1.18; Zr -0.39 -2.32 0.93; Zr -1.11 0.35 2.52; O 0.36 -1.32 2.58; O -0.17 1.62 -2.46; O -2.28 1.55 -1.06; O 2.42 0.21 2.12; O -2.81 1.09 1.47; O -2.23 -1.34 2.13; O -2.88 -1.08 -1.78; Zr 0.53 -2.26 -2.72; Zr -2.07 0.34 -2.90; Zr -0.94 3.19 -1.33"}, "highest_top": {"distance_from_the_lowest_site_Å": 9.0, "film's_bonds_changed_since_then": {"broken": {"Zr–O": 2}, "made": {"Zr–O": 4}}, "neighbours_Å": "O 2.02, O 2.09, O 2.19, Zr 2.33, O 2.46", "guest's_Bader_charge_e": 0.37, "cell's_moment_μB": 0, "highest_filled_level": {"over_the_film's_valence_edge_eV": 3.29, "share_on_the_guest": 0.85}, "film's_strain_energy_eV": 0.61, "atoms_within_3.6_Å_of_the_guest_xyz": "O 0.73 -1.87 -0.24; O -0.50 0.66 1.92; O -1.50 0.19 -1.58; Zr -0.77 -1.84 1.20; O 2.11 1.27 0.03; Si -2.58 0.53 -0.43; O 1.90 -0.38 -2.01; Si -1.04 2.15 1.44; O -2.63 -0.72 0.69; O -2.12 1.92 0.27; Si 1.25 2.63 -0.44; Si 1.47 -1.96 -1.65; O 0.52 2.25 -1.87; O 0.25 2.90 0.80; O 1.29 -0.97 2.63; Zr -0.10 0.46 -3.13; Si 3.02 0.35 -1.02; O 3.37 -0.97 -0.10"}, "hops": [{"top_eV": 1.27, "neighbours_at_the_top_Å": "O 1.89, O 2.29, Zr 2.38, O 2.49, Zr 2.62", "next_site_eV": 0.22, "neighbours_there_Å": "O 1.81, O 1.89", "guest_moves_Å": 4.2, "film's_largest_move_Å": 0.4, "lesser_sites_passed": 3}, {"top_eV": 1.84, "neighbours_at_the_top_Å": "O 1.87, O 2.09, Zr 2.35", "next_site_eV": 0.94, "neighbours_there_Å": "O 1.83, O 1.84, O 2.37, Zr 2.47, Zr 2.91", "guest_moves_Å": 4.1, "film's_largest_move_Å": 0.7, "lesser_sites_passed": 2}, {"top_eV": 1.3, "neighbours_at_the_top_Å": "O 1.85, O 2.08, O 2.28, Zr 2.51", "next_site_eV": 1.0, "neighbours_there_Å": "O 1.83, O 1.88, Zr 2.54, Zr 2.60", "guest_moves_Å": 0.7, "film's_largest_move_Å": 0.8}, {"top_eV": 2.0, "neighbours_at_the_top_Å": "O 2.02, O 2.09, O 2.19, Zr 2.33, O 2.46", "next_site_eV": 1.48, "neighbours_there_Å": "O 1.88, O 1.89, Zr 2.33, O 2.38", "guest_moves_Å": 2.5, "film's_largest_move_Å": 0.6}, {"top_eV": 1.78, "neighbours_at_the_top_Å": "O 2.00, O 2.02, O 2.07, O 2.17, Zr 2.46, Zr 2.57", "next_site_eV": 1.35, "neighbours_there_Å": "O 1.89, O 1.90, O 2.11, Zr 2.25", "guest_moves_Å": 1.3, "film's_largest_move_Å": 1.1}], "film's_bonds_changed_at_the_end": {"broken": {"Zr–O": 1}, "made": {"Zr–O": 4}}, "lasting_change_in_the_film_eV": 0.0}}, "cell 2": {"search": "261 pulls and 15 bands met 94 sites and 26 converged saddles, in 7,049 force calls, of which the last 4,057 gained little or nothing.", "barrier_eV": {"r²SCAN": 1.73, "r²SCAN+rVV10": 1.73, "PBEsol": 1.69, "HSE06": 1.67, "DD-PBE0": 1.61}, "r²SCAN": {"lowest_site": {"film's_bonds_changed": {"broken": {"Zr–O": 1}}, "neighbours_Å": "O 1.83, O 1.86, O 2.23, Zr 2.55", "guest's_Bader_charge_e": 0.28, "cell's_moment_μB": 0, "highest_filled_level": {"over_the_film's_valence_edge_eV": 2.17, "share_on_the_guest": 0.8}, "film's_strain_energy_eV": 0.99, "atoms_within_3.6_Å_of_the_guest_xyz": "O 1.61 -0.45 -0.74; O -1.60 0.08 0.95; O 0.51 1.92 -1.02; Zr 1.07 -2.26 -0.05; Zr -0.82 0.57 -2.34; Si -1.87 -1.37 1.68; O -0.50 -2.31 1.61; Si 0.37 3.07 0.11; O -2.60 1.20 -1.28; Zr 2.35 1.09 -1.97; O -1.19 3.01 0.60; O -1.19 -1.31 -2.89; O 1.17 2.83 1.52; O 0.93 0.69 -3.22; O -0.48 -3.22 -1.12; Zr -2.95 1.75 0.77; O 1.76 -0.99 2.93"}, "highest_top": {"distance_from_the_lowest_site_Å": 5.8, "film's_bonds_changed_since_then": {"made": {"Zr–O": 1}}, "neighbours_Å": "O 1.98, O 2.01, O 2.05, O 2.26, Zr 2.43", "guest's_Bader_charge_e": 0.29, "cell's_moment_μB": 0, "highest_filled_level": {"over_the_film's_valence_edge_eV": 3.09, "share_on_the_guest": 0.82}, "film's_strain_energy_eV": 0.73, "atoms_within_3.6_Å_of_the_guest_xyz": "O -0.77 -1.82 -0.11; O 1.27 1.13 -1.06; O -0.46 1.05 1.71; O 1.82 -1.27 0.44; Zr -0.10 2.42 0.18; Si 0.66 -2.40 0.39; Zr -2.59 -0.96 -0.45; Si -1.50 0.06 2.47; O -2.66 -0.31 1.41; Zr 3.07 -0.07 -0.57; Si 1.34 1.03 -2.71; O 0.03 0.19 -3.19; O -0.74 -1.24 3.03"}, "hops": [{"top_eV": 1.49, "neighbours_at_the_top_Å": "O 1.90, O 1.97, O 2.30, O 2.46, Zr 2.46, Zr 2.64", "next_site_eV": 0.35, "neighbours_there_Å": "O 1.82, O 1.83, Zr 2.58", "guest_moves_Å": 5.1, "film's_largest_move_Å": 0.6, "lesser_sites_passed": 4}, {"top_eV": 1.72, "neighbours_at_the_top_Å": "O 1.91, O 1.91, Zr 2.35", "next_site_eV": 0.55, "neighbours_there_Å": "O 1.83, O 1.88, Zr 2.38, O 2.46", "guest_moves_Å": 5.0, "film's_largest_move_Å": 0.8, "lesser_sites_passed": 7}, {"top_eV": 1.73, "neighbours_at_the_top_Å": "O 1.98, O 2.01, O 2.05, O 2.26, Zr 2.43", "next_site_eV": 0.63, "neighbours_there_Å": "O 1.84, O 1.87, Zr 2.48", "guest_moves_Å": 8.5, "film's_largest_move_Å": 0.8, "lesser_sites_passed": 7}, {"top_eV": 1.62, "neighbours_at_the_top_Å": "O 2.02, O 2.06, O 2.13, Zr 2.29, Zr 2.99", "next_site_eV": 0.41, "neighbours_there_Å": "O 1.83, O 1.86", "guest_moves_Å": 3.4, "film's_largest_move_Å": 0.3, "lesser_sites_passed": 2}, {"top_eV": 1.2, "neighbours_at_the_top_Å": "O 1.87, O 2.11, O 2.13, O 2.19, Zr 2.48, Zr 2.73", "next_site_eV": 0.35, "neighbours_there_Å": "O 1.82, O 1.83, Zr 2.58", "guest_moves_Å": 2.7, "film's_largest_move_Å": 0.3, "lesser_sites_passed": 2}, {"top_eV": 1.49, "neighbours_at_the_top_Å": "O 1.90, O 1.97, O 2.30, O 2.46, Zr 2.46, Zr 2.64", "next_site_eV": 0.0, "neighbours_there_Å": "O 1.83, O 1.86, O 2.23, Zr 2.55", "guest_moves_Å": 5.1, "film's_largest_move_Å": 0.6, "lesser_sites_passed": 4}], "film's_bonds_changed_at_the_end": "none", "lasting_change_in_the_film_eV": 0.0}}}, "doubts": ["Some of these results are doubtful; see the notes after them."], "notes_on_the_results": {"doubts": ["At the highest top in cell 2, the state in HSE06 and DD-PBE0 has opposite spins on different atoms, but the structure was found without spin."]}, "run_times": ["further relaxations at one charge, in r²SCAN at the searches' cutoff, in our DFT code, 2 runs (109 atoms): 89 to 122 s each on one H100.", "a stretch of the search for hops, in r²SCAN at the searches' cutoff, in our DFT code, 2 runs (109 atoms): 917 to 1,033 s each on one H100.", "bands that could complete a lower chain, in r²SCAN at the searches' cutoff, in our DFT code, 2 runs (109 atoms): 33 to 39 s each on one H100.", "single points in r²SCAN, with the search for lower states, in our DFT code, 6 runs (108 to 109 atoms): 214 to 970 s each on 8 vCPUs (AMD EPYC, AMD EPYC 9755).", "single points in r²SCAN, then r²SCAN+rVV10, then PBEsol, with the search for lower states, in our DFT code, 6 runs (109 atoms): 349 to 577 s each on 8 vCPUs (AMD EPYC 9755).", "single points in HSE06, then DD-PBE0, with the search for lower states, in our DFT code, 6 runs (109 atoms): 47 to 74 s each on one H100.", "relaxations of the film with the guest taken out, in r²SCAN at the searches' cutoff, in our DFT code, 2 runs (108 atoms): 154 to 190 s each on 4 vCPUs (AMD EPYC 9755, Intel Xeon)."]}